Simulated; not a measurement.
{"formula": "ScRuIrGa", "space_group": "Pmmm", "property": "Bader charges", "method": {"name": "r²SCAN, with Bader's analysis of the density", "program": "our DFT code", "known_error": "In our tests on over 100 crystals, our DFT code's and VASP's mean charges of an element differed by 0.01 e in the median, and by about 0.3 e at most, in perchlorates, where our DFT code's match a calculation with all the electrons."}, "notes": ["A Bader charge is not an oxidation state: in a salt it's usually smaller, and in an alloy it also counts how the atoms share the space.", "Our own script averages the atoms' charges, and gives any maximum of the density on a bond between two like atoms of a non-metal or metalloid to those atoms.", "Electrons between the atoms, as in an electride, count as an atom's unless the density has a maximum there.", "The values leave out spin–orbit coupling."], "values": {"mean_charges_e": {"Sc": 1.56, "Ru": -0.76, "Ir": -1.26, "Ga": 0.46}, "mean_basin_volumes_Å3": {"Sc": 9.0, "Ru": 18.0, "Ir": 20.4, "Ga": 11.9}}, "structure": {"cell": {"a": 3.178, "b": 4.302, "c": 4.344}, "sites": [["Sc", "1a", 0, 0, 0], ["Ru", "1f", 0.5, 0.5, 0], ["Ir", "1d", 0.5, 0, 0.5], ["Ga", "1g", 0, 0.5, 0.5]], "relaxed_in": "r²SCAN", "starting_structure": "a calculated one from the Alexandria database"}, "ground_state": {"method": "r²SCAN", "program": "our DFT code", "energy_above_hull_meV_per_atom": 15, "magnetic_order": "none"}, "run_times": {"this_property": ["Our DFT code, r²SCAN single point with Bader charges (4 atoms, 3,388 k-points): 30 s on 4 vCPUs (AMD EPYC)."]}}